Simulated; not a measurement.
{"formula": "C7H8S3", "space_group": "P2_12_12_1", "property": "refractive index and optical absorption", "method": {"name": "r²SCAN+rVV10 by independent particles, moved to HSE06's gap, without excitons, local fields, phonons or spin–orbit coupling", "program": "dft", "known_error": "In our tests on three crystals of molecules or rare-gas atoms the refractive index was 6 to 9% too high, partly because their relaxed cells are denser than the measured ones."}, "notes": ["Local fields, which are strong in a molecule or a molecular ion, would lower the index most along its bonds, and can halve the birefringence.", "The onsets rest on HSE06's gap, which is too narrow in such crystals, and leave out excitons, which lower a real edge and so take back much of that error, or reverse it. In our two tests, that gap lay 0.3 and 0.4 eV above the measured edge of absorption.", "The remaining notes are on the crystal's structure and ground state.", "In a crystal of molecules, the gap in r²SCAN+rVV10 was typically 35 to 45% narrower than by G₀W₀ in our tests."], "structure": {"cell": {"a": 7.995, "b": 8.131, "c": 12.256}, "sites": [["C", "4a", 0.0267, 0.1947, 0.2573], ["C", "4a", 0.0996, 0.4988, 0.8165], ["C", "4a", 0.1462, 0.0886, 0.0736], ["C", "4a", 0.1571, 0.2099, 0.1677], ["C", "4a", 0.1958, 0.5281, 0.4511], ["C", "4a", 0.2113, 0.5998, 0.992], ["C", "4a", 0.2386, 0.4132, 0.8494], ["H", "4a", 0.0199, 0.0702, 0.2906], ["H", "4a", 0.0291, 0.4837, 0.7419], ["H", "4a", 0.0607, 0.2765, 0.3246], ["H", "4a", 0.1455, 0.9613, 0.1022], ["H", "4a", 0.156, 0.3353, 0.1355], ["H", "4a", 0.2202, 0.8079, 0.706], ["H", "4a", 0.232, 0.6661, 0.0673], ["H", "4a", 0.2437, 0.8966, 0.5215], ["S", "4a", 0.0264, 0.6148, 0.5214], ["S", "4a", 0.0457, 0.6466, 0.9093], ["S", "4a", 0.1854, 0.7585, 0.2789]], "relaxed_in": "r²SCAN+rVV10", "starting_structure": "a measured one from the Crystallography Open Database"}, "values": {"refractive_index_at_long_wavelengths": 1.86, "electronic_permittivity": 3.48, "refractive_index_at_589_nm": 1.91, "refractive_index_at_589_nm_by_polarisation": {"along a": 1.99, "along b": 1.88, "along c": 1.86}, "birefringence_at_long_wavelengths": 0.12, "birefringence_at_589_nm": 0.138, "abbe_number": 26, "onset_of_direct_absorption_at_1_per_μm_eV": 4.43, "onset_above_band_gap_eV": 0.02, "onset_of_direct_absorption_at_10_per_μm_eV": 4.53, "direct_absorption_at_589_nm_per_μm": 0, "efficiency_of_an_ideal_solar_cell_0.5_μm_thick_by_direct_absorption_percent": 0.0}, "ground_state": {"method": "r²SCAN+rVV10", "program": "dft", "energy_above_hull_meV_per_atom": 146, "magnetic_order": "none"}, "notes_on_the_results": {"notes": ["Every transition is moved up by 0.85 eV, which makes the least direct gap 4.43 eV, as in HSE06. That is also its band gap, to within 0.02 eV.", "The transition across r²SCAN+rVV10's least direct gap, at Γ, is weak: its Kane energy 2|p|²/m is 0.26 eV, as a mean over polarisations (0.00 along a, 0.77 along b and 0.00 along c). The first transition at that point whose mean Kane energy is 1 eV or more lies 0.53 eV higher. But absorption is strong just above that gap, so the transition across the least direct gap doesn't describe the edge.", "The polarisations' onsets lie close together: their spread, from where one reaches 1 per μm to where all do, is 0.04 eV.", "Up to 11 eV, the mean ε₂, smoothed by 0.1 eV, has 5 peaks, of which the lowest in energy and the most prominent are 2.2 at 4.9 eV, 3.9 at 5.9 eV, 2.2 at 7.2 eV and 4.4 at 10.7 eV."]}, "run_times": {"this_property": ["HSE06 single point with band energies (72 atoms, 8 k-points, bands at 5 k-points): 40 s on 32 vCPUs (Intel Xeon).", "r²SCAN+rVV10 single point with independent-particle optics (72 atoms, 24 k-points, 12-point k-mesh for the optics, 293 bands, k·p interpolation between the k-points): 51 s on 16 vCPUs (AMD EPYC).", "r²SCAN+rVV10 single point with independent-particle optics (72 atoms, 24 k-points, 1 k-point for the optics, 113 empty bands): 35 s on 16 vCPUs (AMD EPYC).", "Together these used 44 vCPU-minutes."]}}